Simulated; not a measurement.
{"formula": "RbBiH2F8", "space_group": "P-1", "property": "effective masses", "method": {"name": "r²SCAN+rVV10 without spin–orbit coupling or phonons, as the bare bands' conductivity masses, averaged over each edge's carriers at 300 K", "program": "The DFT code and BoltzTraP2 26.3.1", "known_error": "We have no test on bands as narrow as its holes', whose masses depend strongly on the functional, and whose real carriers often hop as small polarons, while in our tests the electrons' masses of 12 semiconductors were 8% off HSE06's."}, "notes": ["A carrier's mass is the harmonic mean over directions.", "The distance to the next band is the least at one k-point, among the states within 0.1 eV of the edge.", "Spin–orbit coupling on its heavy atoms can change the masses markedly.", "Values are capped at 50 mₑ. A heavier mass is only rough, and the interpolation's noise can make it far too light.", "Coordinates of k are in the reciprocal axes of the conventional cell.", "The remaining notes are on the crystal's structure and ground state.", "The gap of a halide in r²SCAN+rVV10 is typically 25 to 35% too narrow, by our tests."], "caution": "The crystal's structure or ground state is in some doubt; see the notes after the results.", "structure": {"cell": {"a": 4.879, "b": 4.835, "c": 8.007, "alpha": 87.31, "beta": 98.29, "gamma": 110.29}, "sites": [["Rb", "1a", 0, 0, 0], ["Bi", "1b", 0, 0, 0.5], ["H", "2i", 0.3407, 0.5732, 0.7904], ["F", "2i", 0.2137, 0.2523, 0.3214], ["F", "2i", 0.2526, 0.7532, 0.5108], ["F", "2i", 0.2697, 0.2473, 0.6972], ["F", "2i", 0.3469, 0.6808, 0.8878]], "relaxed_in": "r²SCAN+rVV10", "starting_structure": "a calculated one from the Alexandria database"}, "values": {"electron_mass_mₑ": 1.8, "electron_masses_by_direction_mₑ": {"at 2° from [110]": 1.3, "at 3° from [1−10]": 1.6, "at 4° from the normal to the ab plane": 3.5}, "electron_density_of_states_mass_mₑ": 1.7, "effective_density_of_conduction_states_at_300_K_per_cm3": 5.7e+19, "conduction_bottom_at": "Γ", "distance_to_the_next_conduction_band_eV": 4.93, "hole_mass_mₑ": 5.4, "hole_masses_by_direction_mₑ": {"along [110]": 1.9, "along [1−10]": 33, "normal to the ab plane": "over 50"}, "hole_density_of_states_mass_mₑ": 12, "effective_density_of_valence_states_at_300_K_per_cm3": 1.1e+21, "valence_top_at": "zone-boundary point k = (−0.5, 0.5, 0.5)", "distance_to_the_next_valence_band_eV": 0.08}, "ground_state": {"method": "r²SCAN+rVV10", "program": "dft", "energy_above_hull_meV_per_atom": 43, "magnetic_order": "none"}, "notes_on_the_results": {"notes": ["Holes, whose edge lies at the zone-boundary point k = (−0.5, 0.5, 0.5): 1.89 mₑ along [110], 32.8 along [1−10] and 10000 normal to the ab plane, with a harmonic mean of 5.36. Their density-of-states mass, with all bands and valleys, is 12.2 mₑ. At the edge's own wavevector, the next band lies 0.16 eV lower. Among the states within 0.1 eV of the edge, that vertical distance falls to about 0.08 eV.", "The remaining notes are on the crystal's structure and ground state.", "The crystal's strongest bonds, judged by their lengths, formed layers before its relaxation, and now form a three-dimensional network."]}, "run_times": {"this_property": ["r²SCAN+rVV10 single point with band energies, 5 runs (12 atoms, 60 k-points): from 9 s (bands at 169 k-points) to 18 s (bands at 320 k-points) on 16 vCPUs (Intel Xeon), summing to 71 s.", "BoltzTraP2, band interpolation and Boltzmann transport (12 atoms, 5 bands, 506 irreducible k-points): 15 s on 4 vCPUs (AMD EPYC).", "Together these used 20 vCPU-minutes."]}}